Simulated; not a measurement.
{"film": "amorphous In₂O₃", "defect": "none", "method": "Plane-wave PAW DFT in VASP 6.6.1, with the potentials In_d, Ga_d_GW, Zn, O and H, at 450 eV, in a periodic amorphous cell of about 72 metal atoms, made self-consistent at the one k-point (¼, ¼, ¼). Each run begins with a rough one in PBEsol, which in a charged cell gives a BRMIX warning, as it starts from neutral atoms. Every run is a single point at a structure that r²SCAN relaxed in our DFT code, in a cell that a learned potential had quenched. r²SCAN and LAK are meta-GGAs, and HSE06 is a screened hybrid. A shift is a core electron's binding energy, as XPS sees it, less its element's mean in the perfect cell. An initial-state shift has no hole, and is that of the depth of r²SCAN's 1s level, for the metals too. A shift with the hole comes from the cost in total energy of taking an electron from one atom's O 1s, In 3d, Ga 2p or Zn 2p shell and out of the cell, while the valence electrons relax, without spin, and the atoms and the other core electrons are held. That cost less the 1s level's depth is set against its mean over eight O, or two atoms of that metal, drawn at random from the perfect cell, and the difference is added to the initial-state shift. So a cell's drawn atoms of one element have the same mean shift in every method, and the methods' agreement on the metals is partly by construction. The crystals were relaxed in r²SCAN in VASP, and then run likewise. In, Ga and Zn count as bonded to O within 2.65, 2.35 and 2.5 Å, and to H within 2.45, 2.2 and 2.25, and H to O within 1.3.", "film's_making": "The film is modelled by 7 cubic, periodic and stoichiometric cells of 180 atoms, with no surface and no hydrogen of their own. A learned potential cooled each from a melt, at 30 K/ps from 1,900 to 700 K, at no pressure. Most compositions were cooled more slowly, but those like this one then tend to crystallise. 5 more of this film's cells were dropped for beginning to crystallise. r²SCAN relaxed the cells to zero pressure, though a cube keeps a shear stress of about 1 GPa, and aged them: it put a vacancy (neutral, and +2) or a proton at each O, or a hydride beside each metal atom, relaxed, undid that and relaxed again, and kept any form that was over 0.04 eV lower with no O–O or metal–metal bond. A wider search can still find lower ones. A sputtered or ALD film isn't made so, and its structure may differ.", "known_errors": "An initial-state shift can have the wrong sign beside a defect: in our first 450 or so defects, r²SCAN's hole added 0.4 to 1.0 eV at a hydroxyl, and took 0.3 to 1.0 eV from a metal with trapped electrons, 0.2 ± 0.1 from a hydride's metal and 0.1 ± 0.2 from an O beside a vacancy. Beside a charged defect that was alone, with no free carriers, the shifts would be roughly 0.2 eV higher for each positive charge and lower for each negative one, which can be 100% of them, and that isn't added. The few drawn atoms leave the zero of the shifts with a hole unsure by about 0.04 eV, or 8% of a shift of 0.5 eV. In five defects' cells, a cutoff of 600 eV or four k-points moved r²SCAN's shifts by at most 0.01 eV, or 2% of their mean size. Between gases, such shifts were within about 5% of those of PySCF with all electrons, though each metal had only two or three gases. No larger cell was tried, and no second code has repeated a film.", "lab_check": "Against hydroxyls' measured O 1s shifts in eight crystalline hydroxides and oxyhydroxides, r²SCAN's were 14% (0.16 eV) off on average, mostly too small, which passes our bar of 25%. LAK's and HSE06's were 12% off. In amorphous InGaZnO₄, ZnGa₂O₄ and ZnAl₂O₄, seven separations of O 1s from a metal's line, less the same in that metal's own oxide, were 92% (0.23 eV) off in r²SCAN, which misses that bar, though the sources themselves scatter by 0.1 to 0.3 eV. The shifts of metal–metal bonds in GaSe and InSe had the right sign and were 33% too small, but are too few for a test. No shift at a vacancy or a hydride was checked.", "summary_of": "XPS shifts", "density_g/cm³": 6.77, "cells": 7, "the In 3d shift of an atom drawn at random, with the hole, in eV": {"values": 14, "mean": {"r²SCAN": 0.01, "LAK": 0.01, "HSE06": 0.01}, "standard_deviation": {"r²SCAN": 0.18, "LAK": 0.18, "HSE06": 0.19}, "least": {"r²SCAN": -0.31, "LAK": -0.32, "HSE06": -0.3}, "most": {"r²SCAN": 0.35, "LAK": 0.32, "HSE06": 0.37}}, "the O 1s shift of an atom drawn at random, with the hole, in eV": {"values": 56, "mean": {"r²SCAN": 0.02, "LAK": 0.02, "HSE06": 0.02}, "standard_deviation": {"r²SCAN": 0.34, "LAK": 0.34, "HSE06": 0.35}, "least": {"r²SCAN": -0.59, "LAK": -0.6, "HSE06": -0.62}, "most": {"r²SCAN": 0.77, "LAK": 0.78, "HSE06": 0.79}, "mean_by_the_atom's_neighbours,_or_for_a_hydroxyl's_H_by_its_O's": {"In3 (19 values)": {"r²SCAN": -0.25, "LAK": -0.25, "HSE06": -0.27}, "In4 (37 values)": {"r²SCAN": 0.16, "LAK": 0.16, "HSE06": 0.17}}}, "the binding energy of O 1s less In 3d's, less the same in crystalline In₂O₃, in eV": {"values": 7, "mean": {"r²SCAN": -0.12, "LAK": -0.12, "HSE06": -0.13}, "standard_deviation": {"r²SCAN": 0.03, "LAK": 0.02, "HSE06": 0.03}, "least": {"r²SCAN": -0.15, "LAK": -0.15, "HSE06": -0.18}, "most": {"r²SCAN": -0.07, "LAK": -0.1, "HSE06": -0.09}}}